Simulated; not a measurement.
{"material": "amorphous HfO₂ on Ga₂AsSb", "family": "amorphous insulators on silicon, germanium and other cubic channels", "design": {"channel": "Ga2AsSb", "host": "Hf", "guest": null, "share": 0.3, "nitrogen": 0}, "what": "one periodic stack of amorphous HfO₂ and Ga₂AsSb(001), with two interfaces", "formula": "Ga48Hf46As20O104Sb20", "method": "A stack is periodic, with two abrupt interfaces on Ga₂AsSb(001), and has no native oxide, interlayer, hydrogen or fixed charge. Both of the channel's faces end in Ga. The insulator has just enough extra anions to take the electrons of the faces' cut bonds. The channel is an unstrained, ordered cell of eight atoms, and not a random alloy. The insulator was melted and quenched between the faces by the learned potential PET-MAD, with every mass set to 25 u, under restraints that keep the channel whole, its back bonds free of anions, the anions apart and the film unpolarised. Then r²SCAN relaxed it for up to about eight steps at one k-point, with the channel's inner planes held, and lined up the two sides by the potentials at their atoms. The insulator's edges are medians over 6 cells of the glass alone, which PET-MAD quenched and r²SCAN relaxed. They are from PBE0 with 1/ε∞ of exact exchange, in one snapshot of PET-MAD's zero-point and 300 K vibrations. The channel's edges are HSE06's at r²SCAN's lattice, with the valence edge raised as spin–orbit coupling raises r²SCAN's. The code is our DFT code, but for the channel's lattice and spin–orbit shift and the glass's ε∞, which are VASP's.", "check_against_measurements": {"summary": "This method failed its check, against internal photoemission from one group on 12 channels and photoemission from seven groups on silicon. Between channels, a change in the insulator's conduction edge over the channel's valence edge was 0.68 eV off (root mean square), where 0.5 was allowed and predicting no change gives 0.70. A change of insulator was 0.69 eV off for electrons, against 0.64, and 0.87 for holes, against 0.92. Without silica, both were about twice as far off as predicting no change. Against internal photoemission, the conduction edges of insulators other than silica lay 0.5 eV too low on silicon, on average, and 0.5 eV too high on germanium. Barriers for holes were 0.7 eV too high on average, and Al₂O₃'s and HfO₂'s on silicon 0.9 to 2.3 eV too high. Nine of the alloy channels weren't compared, SiGe among them. The channel's gap, which the barrier for electrons subtracts, is unchecked, as are the density, the permittivity and the bonds.", "properties": {}}, "caveats": ["The potential feels no long-range field, and it sets where the ions near the interface end up, and so the interface's dipole. Melting eight pairs again in r²SCAN moved their mean barriers by up to 0.7 eV, and the standard errors leave that out.", "A stack has a gap if r²SCAN gives it over 0.3 eV at its one k-point. The others are averaged in, and the mean is unsound if they are the majority.", "By our own rule, a cell is partly crystallised if its cations' strongest Bragg peak is over half a perfect crystal's. Glassy ones have 0.15 to 0.4 of it, and some lie between.", "The hybrid's gaps of these glasses can miss those of real films by about 2 eV either way. Silica's is 9.9 eV against a measured 8.9 (Afanas'ev and Stesmans, 2000)."], "this_stack": {"electron_barrier_ev": 2.634, "hole_barrier_ev": 3.195, "r2scan_gap_at_one_k_point_ev": 1.242}, "mean_of_all_stacks": {"electron_barrier_ev": 2.563, "hole_barrier_ev": 3.264, "percent_with_a_gap": 100.0}, "partly_crystallised": false, "strongest_bragg_peak_of_the_cations": 0.332, "mean_atom_of_the_channel_faces": {"bonds_to_insulator_anions": 2.0, "bonds_to_insulator_cations": 0.125, "bonds_along_the_face": 0.0, "share_with_under_four_bonds": 0.062}, "largest_force_left_ev_angstrom": 0.039, "quench_ps": 13.8, "structure_from_learned_potential": {"lattice_angstrom": [[11.814, 0.0, 0.0], [0.0, 11.814, 0.0], [0.0, 0.0, 31.482]], "sites_fractional": [["Ga", 0.9878, 0.9607, 0.4662], ["Ga", 0.2737, 0.2729, 0.4727], ["Ga", 0.0327, 0.4956, 0.4661], ["Ga", 0.2174, 0.6978, 0.4721], ["Ga", 0.5398, 0.9983, 0.4665], ["Ga", 0.7371, 0.2238, 0.47], ["Ga", 0.495, 0.4739, 0.4702], ["Ga", 0.7602, 0.7741, 0.4791], ["As", 0.1409, 0.3705, 0.4198], ["Sb", 0.3783, 0.1161, 0.4276], ["As", 0.1227, 0.8522, 0.4229], ["Sb", 0.3826, 0.6227, 0.4248], ["As", 0.6281, 0.3649, 0.4252], ["Sb", 0.8865, 0.1221, 0.4226], ["As", 0.6421, 0.8694, 0.4205], ["Sb", 0.8723, 0.6214, 0.4305], ["Ga", 0.0148, 0.2516, 0.3751], ["Ga", 0.2378, 0.9944, 0.3784], ["Ga", 0.0003, 0.7423, 0.3761], ["Ga", 0.2465, 0.5042, 0.3747], ["Ga", 0.5054, 0.2439, 0.3771], ["Ga", 0.7468, 0.0042, 0.3747], ["Ga", 0.5133, 0.752, 0.3761], ["Ga", 0.7418, 0.499, 0.3784], ["As", 0.125, 0.125, 0.3283], ["Sb", 0.375, 0.375, 0.3283], ["As", 0.125, 0.625, 0.3283], ["Sb", 0.375, 0.875, 0.3283], ["As", 0.625, 0.125, 0.3283], ["Sb", 0.875, 0.375, 0.3283], ["As", 0.625, 0.625, 0.3283], ["Sb", 0.875, 0.875, 0.3283], ["Ga", 0.0087, 0.0, 0.2814], ["Ga", 0.2413, 0.25, 0.2814], ["Ga", 0.0087, 0.5, 0.2814], ["Ga", 0.2413, 0.75, 0.2814], ["Ga", 0.5087, 0.0, 0.2814], ["Ga", 0.7413, 0.25, 0.2814], ["Ga", 0.5087, 0.5, 0.2814], ["Ga", 0.7413, 0.75, 0.2814], ["As", 0.125, 0.375, 0.2345], ["Sb", 0.375, 0.125, 0.2345], ["As", 0.125, 0.875, 0.2345], ["Sb", 0.375, 0.625, 0.2345], ["As", 0.625, 0.375, 0.2345], ["Sb", 0.875, 0.125, 0.2345], ["As", 0.625, 0.875, 0.2345], ["Sb", 0.875, 0.625, 0.2345], ["Ga", 0.0087, 0.25, 0.1876], ["Ga", 0.2413, 0.0, 0.1876], ["Ga", 0.0087, 0.75, 0.1876], ["Ga", 0.2413, 0.5, 0.1876], ["Ga", 0.5087, 0.25, 0.1876], ["Ga", 0.7413, 0.0, 0.1876], ["Ga", 0.5087, 0.75, 0.1876], ["Ga", 0.7413, 0.5, 0.1876], ["As", 0.125, 0.125, 0.1407], ["Sb", 0.375, 0.375, 0.1407], ["As", 0.125, 0.625, 0.1407], ["Sb", 0.375, 0.875, 0.1407], ["As", 0.625, 0.125, 0.1407], ["Sb", 0.875, 0.375, 0.1407], ["As", 0.625, 0.625, 0.1407], ["Sb", 0.875, 0.875, 0.1407], ["Ga", 0.0067, 0.0039, 0.0959], ["Ga", 0.2515, 0.2473, 0.0912], ["Ga", 0.0034, 0.5097, 0.0933], ["Ga", 0.2448, 0.7521, 0.0923], ["Ga", 0.4995, 0.0113, 0.0922], ["Ga", 0.7331, 0.2537, 0.0952], ["Ga", 0.516, 0.499, 0.0903], ["Ga", 0.7475, 0.7359, 0.093], ["As", 0.1374, 0.3932, 0.0518], ["Sb", 0.3872, 0.1405, 0.0341], ["As", 0.1273, 0.8908, 0.0496], ["Sb", 0.3794, 0.6282, 0.0417], ["As", 0.6466, 0.3804, 0.0422], ["Sb", 0.867, 0.1283, 0.0524], ["As", 0.6254, 0.8734, 0.0539], ["Sb", 0.875, 0.618, 0.0375], ["Ga", 0.0104, 0.2657, 0.0178], ["Ga", 0.1985, 0.0398, 0.9993], ["Ga", 0.0068, 0.7773, 0.0032], ["Ga", 0.216, 0.5332, 0.9984], ["Ga", 0.5232, 0.3091, 0.9856], ["Ga", 0.7622, 0.9689, 0.0104], ["Ga", 0.5136, 0.7692, 0.0023], ["Ga", 0.812, 0.4363, 0.9846], ["O", 0.9518, 0.8772, 0.7816], ["O", 0.4804, 0.3932, 0.8729], ["O", 0.472, 0.3029, 0.6146], ["Hf", 0.3101, 0.0008, 0.6211], ["Hf", 0.3192, 0.3862, 0.9153], ["O", 0.5556, 0.2696, 0.5408], ["Hf", 0.1506, 0.9279, 0.8843], ["Hf", 0.7669, 0.5648, 0.6754], ["O", 0.2898, 0.3939, 0.5781], ["Hf", 0.9112, 0.931, 0.5577], ["O", 0.8809, 0.0614, 0.8094], ["Hf", 0.8611, 0.1576, 0.6394], ["O", 0.1635, 0.9729, 0.5818], ["O", 0.4439, 0.1895, 0.7964], ["Hf", 0.6613, 0.5102, 0.7739], ["Hf", 0.1379, 0.4691, 0.5584], ["O", 0.8738, 0.8757, 0.495], ["O", 0.1013, 0.1642, 0.9856], ["Hf", 0.0184, 0.3808, 0.6479], ["O", 0.7415, 0.0024, 0.8717], ["O", 0.7395, 0.9704, 0.5585], ["O", 0.5529, 0.3734, 0.7833], ["O", 0.9032, 0.6836, 0.6794], ["Hf", 0.6996, 0.1255, 0.9129], ["O", 0.4503, 0.9404, 0.6599], ["O", 0.3781, 0.3806, 0.4957], ["O", 0.2658, 0.4204, 0.8541], ["O", 0.2635, 0.8408, 0.744], ["Hf", 0.5797, 0.2106, 0.7523], ["Hf", 0.5659, 0.0846, 0.6551], ["Hf", 0.6529, 0.3943, 0.8877], ["O", 0.2336, 0.0661, 0.7492], ["O", 0.3677, 0.7036, 0.6575], ["O", 0.0241, 0.804, 0.9433], ["Hf", 0.1007, 0.1946, 0.7269], ["Hf", 0.8552, 0.2273, 0.8146], ["O", 0.5471, 0.5173, 0.5257], ["O", 0.679, 0.4839, 0.6271], ["O", 0.729, 0.1581, 0.7696], ["O", 0.5667, 0.7384, 0.5995], ["O", 0.5289, 0.0675, 0.7215], ["O", 0.9437, 0.0868, 0.5912], ["Hf", 0.9696, 0.6955, 0.6127], ["O", 0.5633, 0.8285, 0.8502], ["Hf", 0.1128, 0.9251, 0.7606], ["Hf", 0.896, 0.5715, 0.839], ["O", 0.1877, 0.4223, 0.6445], ["O", 0.7964, 0.3728, 0.7774], ["O", 0.0108, 0.2175, 0.6714], ["O", 0.6489, 0.9191, 0.6453], ["O", 0.689, 0.7405, 0.5309], ["O", 0.2208, 0.5909, 0.6946], ["O", 0.8427, 0.719, 0.8146], ["Hf", 0.9146, 0.7257, 0.7488], ["O", 0.0204, 0.0248, 0.5194], ["O", 0.4725, 0.5222, 0.6055], ["O", 0.2298, 0.1602, 0.6056], ["Hf", 0.8769, 0.3723, 0.5567], ["Hf", 0.8392, 0.8891, 0.8346], ["O", 0.2248, 0.5218, 0.9388], ["Hf", 0.3122, 0.278, 0.6376], ["Hf", 0.5187, 0.7833, 0.6614], ["Hf", 0.248, 0.4349, 0.7159], ["O", 0.5915, 0.6584, 0.7836], ["O", 0.9891, 0.5974, 0.8885], ["Hf", 0.1126, 0.6628, 0.9223], ["O", 0.224, 0.612, 0.5808], ["Hf", 0.6286, 0.873, 0.9044], ["O", 0.734, 0.2539, 0.8655], ["O", 0.0019, 0.4196, 0.5168], ["O", 0.0542, 0.0355, 0.9205], ["O", 0.3236, 0.4392, 0.7701], ["O", 0.8989, 0.4493, 0.6874], ["Hf", 0.6484, 0.141, 0.555], ["Hf", 0.6587, 0.6003, 0.5715], ["O", 0.589, 0.256, 0.6894], ["O", 0.0129, 0.7796, 0.5596], ["O", 0.3973, 0.132, 0.6543], ["O", 0.7911, 0.8143, 0.8986], ["O", 0.7164, 0.9791, 0.954], ["O", 0.7821, 0.5025, 0.5485], ["Hf", 0.1991, 0.8036, 0.5712], ["O", 0.0133, 0.0451, 0.7319], ["Hf", 0.2074, 0.7602, 0.6897], ["Hf", 0.4545, 0.3934, 0.5567], ["O", 0.7924, 0.6668, 0.6138], ["O", 0.9825, 0.2213, 0.8632], ["Hf", 0.3127, 0.0716, 0.8089], ["O", 0.1211, 0.7514, 0.6343], ["Hf", 0.3818, 0.0647, 0.924], ["O", 0.992, 0.2558, 0.7722], ["O", 0.734, 0.4602, 0.9356], ["O", 0.8604, 0.1212, 0.9338], ["Hf", 0.8339, 0.0136, 0.7482], ["Hf", 0.5913, 0.8809, 0.564], ["Hf", 0.5656, 0.8267, 0.7873], ["O", 0.2407, 0.7969, 0.5131], ["O", 0.5131, 0.9098, 0.5124], ["O", 0.8898, 0.8924, 0.9921], ["O", 0.2569, 0.9732, 0.95], ["O", 0.0839, 0.3858, 0.7206], ["O", 0.1888, 0.2132, 0.5154], ["O", 0.6302, 0.4851, 0.709], ["O", 0.2014, 0.7702, 0.8893], ["O", 0.1636, 0.964, 0.8197], ["O", 0.2417, 0.9353, 0.6731], ["Hf", 0.106, 0.1374, 0.561], ["Hf", 0.0128, 0.1991, 0.9275], ["O", 0.9916, 0.5878, 0.7785], ["O", 0.825, 0.8601, 0.7176], ["Hf", 0.3813, 0.9587, 0.7215], ["O", 0.1131, 0.65, 0.9882], ["O", 0.0075, 0.5225, 0.6003], ["O", 0.2481, 0.2604, 0.6995], ["O", 0.0575, 0.3114, 0.5828], ["Hf", 0.939, 0.4375, 0.7532], ["O", 0.6985, 0.1616, 0.6175], ["O", 0.1432, 0.3099, 0.908], ["O", 0.5316, 0.0417, 0.5872], ["O", 0.9814, 0.8956, 0.8693], ["O", 0.3501, 0.8586, 0.5909], ["O", 0.2331, 0.232, 0.8142], ["O", 0.5372, 0.7931, 0.9481], ["O", 0.8657, 0.322, 0.619], ["O", 0.0671, 0.7798, 0.7257], ["O", 0.7326, 0.5011, 0.8437], ["O", 0.6631, 0.706, 0.681], ["Hf", 0.3933, 0.3503, 0.8152], ["O", 0.8026, 0.5794, 0.7435], ["O", 0.4251, 0.9567, 0.7871], ["O", 0.6115, 0.2606, 0.9382], ["O", 0.9012, 0.8674, 0.619], ["O", 0.7898, 0.2477, 0.5278], ["O", 0.9822, 0.4221, 0.825], ["O", 0.7129, 0.9112, 0.7845], ["Hf", 0.317, 0.5568, 0.6303], ["Hf", 0.7815, 0.8232, 0.6596], ["Hf", 0.5543, 0.4047, 0.6584], ["O", 0.5427, 0.0329, 0.9105], ["O", 0.3877, 0.4325, 0.6753], ["O", 0.3506, 0.2214, 0.9217], ["O", 0.6445, 0.1041, 0.4895], ["O", 0.4209, 0.4099, 0.9656], ["O", 0.4926, 0.8236, 0.7255], ["Hf", 0.1159, 0.3266, 0.8453], ["O", 0.3077, 0.0225, 0.871], ["Hf", 0.8985, 0.9314, 0.9284], ["O", 0.1475, 0.5684, 0.4989], ["O", 0.7996, 0.0784, 0.6896], ["O", 0.932, 0.3311, 0.9712]]}, "structure_after_r2scan": {"lattice_angstrom": [[11.814, 0.0, 0.0], [0.0, 11.814, 0.0], [0.0, 0.0, 31.482]], "sites_fractional": [["Ga", 0.9809, 0.9588, 0.4656], ["Ga", 0.2636, 0.2734, 0.4723], ["Ga", 0.0258, 0.4943, 0.4652], ["Ga", 0.2106, 0.6973, 0.4718], ["Ga", 0.5322, 0.9977, 0.4652], ["Ga", 0.7297, 0.2236, 0.4696], ["Ga", 0.4877, 0.4709, 0.4697], ["Ga", 0.7532, 0.7737, 0.4787], ["As", 0.1362, 0.3716, 0.4189], ["Sb", 0.3724, 0.117, 0.4278], ["As", 0.118, 0.8508, 0.4226], ["Sb", 0.3795, 0.624, 0.4257], ["As", 0.6228, 0.3638, 0.4249], ["Sb", 0.8826, 0.1229, 0.423], ["As", 0.6387, 0.8701, 0.4199], ["Sb", 0.8672, 0.6208, 0.4305], ["Ga", 0.0124, 0.2498, 0.3748], ["Ga", 0.2359, 0.9933, 0.3784], ["Ga", 0.9973, 0.7399, 0.3758], ["Ga", 0.2466, 0.5047, 0.3748], ["Ga", 0.5022, 0.2413, 0.377], ["Ga", 0.7459, 0.0039, 0.3745], ["Ga", 0.5114, 0.7509, 0.3761], ["Ga", 0.7391, 0.4975, 0.3783], ["As", 0.125, 0.125, 0.3283], ["Sb", 0.375, 0.375, 0.3283], ["As", 0.125, 0.625, 0.3283], ["Sb", 0.375, 0.875, 0.3283], ["As", 0.625, 0.125, 0.3283], ["Sb", 0.875, 0.375, 0.3283], ["As", 0.625, 0.625, 0.3283], ["Sb", 0.875, 0.875, 0.3283], ["Ga", 0.0087, 0.0, 0.2814], ["Ga", 0.2413, 0.25, 0.2814], ["Ga", 0.0087, 0.5, 0.2814], ["Ga", 0.2413, 0.75, 0.2814], ["Ga", 0.5087, 0.0, 0.2814], ["Ga", 0.7413, 0.25, 0.2814], ["Ga", 0.5087, 0.5, 0.2814], ["Ga", 0.7413, 0.75, 0.2814], ["As", 0.125, 0.375, 0.2345], ["Sb", 0.375, 0.125, 0.2345], ["As", 0.125, 0.875, 0.2345], ["Sb", 0.375, 0.625, 0.2345], ["As", 0.625, 0.375, 0.2345], ["Sb", 0.875, 0.125, 0.2345], ["As", 0.625, 0.875, 0.2345], ["Sb", 0.875, 0.625, 0.2345], ["Ga", 0.0087, 0.25, 0.1876], ["Ga", 0.2413, 0.0, 0.1876], ["Ga", 0.0087, 0.75, 0.1876], ["Ga", 0.2413, 0.5, 0.1876], ["Ga", 0.5087, 0.25, 0.1876], ["Ga", 0.7413, 0.0, 0.1876], ["Ga", 0.5087, 0.75, 0.1876], ["Ga", 0.7413, 0.5, 0.1876], ["As", 0.125, 0.125, 0.1407], ["Sb", 0.375, 0.375, 0.1407], ["As", 0.125, 0.625, 0.1407], ["Sb", 0.375, 0.875, 0.1407], ["As", 0.625, 0.125, 0.1407], ["Sb", 0.875, 0.375, 0.1407], ["As", 0.625, 0.625, 0.1407], ["Sb", 0.875, 0.875, 0.1407], ["Ga", 0.0045, 0.0053, 0.0958], ["Ga", 0.2489, 0.2503, 0.0907], ["Ga", 0.0015, 0.5113, 0.0929], ["Ga", 0.2426, 0.754, 0.0922], ["Ga", 0.497, 0.0134, 0.092], ["Ga", 0.7314, 0.2549, 0.0948], ["Ga", 0.5147, 0.5001, 0.0901], ["Ga", 0.7463, 0.7359, 0.0927], ["As", 0.1341, 0.3955, 0.0504], ["Sb", 0.3816, 0.1404, 0.0333], ["As", 0.1229, 0.8909, 0.049], ["Sb", 0.3744, 0.6277, 0.0415], ["As", 0.6402, 0.3792, 0.041], ["Sb", 0.8637, 0.1281, 0.0517], ["As", 0.6226, 0.8741, 0.0541], ["Sb", 0.8722, 0.6182, 0.0363], ["Ga", 0.005, 0.2678, 0.0174], ["Ga", 0.1901, 0.0409, 0.9988], ["Ga", 0.0028, 0.7789, 0.0016], ["Ga", 0.2114, 0.5369, 0.9967], ["Ga", 0.5098, 0.3062, 0.9853], ["Ga", 0.7576, 0.9694, 0.0097], ["Ga", 0.5106, 0.7676, 0.0035], ["Ga", 0.8019, 0.4349, 0.9845], ["O", 0.9362, 0.8796, 0.7807], ["O", 0.4678, 0.392, 0.8723], ["O", 0.4592, 0.3027, 0.6135], ["Hf", 0.2927, 0.0005, 0.6202], ["Hf", 0.3118, 0.3873, 0.9145], ["O", 0.5432, 0.2713, 0.5391], ["Hf", 0.1382, 0.9275, 0.8837], ["Hf", 0.7499, 0.5666, 0.6746], ["O", 0.2758, 0.3906, 0.5763], ["Hf", 0.8994, 0.9324, 0.557], ["O", 0.8647, 0.0637, 0.8088], ["Hf", 0.8461, 0.1587, 0.6381], ["O", 0.1453, 0.9718, 0.5819], ["O", 0.428, 0.1898, 0.7948], ["Hf", 0.6465, 0.5115, 0.7736], ["Hf", 0.1252, 0.4682, 0.5578], ["O", 0.8658, 0.8755, 0.4942], ["O", 0.0934, 0.165, 0.9848], ["Hf", 0.0024, 0.3827, 0.6472], ["O", 0.7222, 0.0043, 0.8699], ["O", 0.7284, 0.9717, 0.5569], ["O", 0.5374, 0.3744, 0.782], ["O", 0.8862, 0.687, 0.6788], ["Hf", 0.6869, 0.1247, 0.9124], ["O", 0.4342, 0.942, 0.6587], ["O", 0.3682, 0.3813, 0.4944], ["O", 0.2544, 0.4222, 0.8534], ["O", 0.2485, 0.8417, 0.7431], ["Hf", 0.5643, 0.2111, 0.751], ["Hf", 0.5506, 0.0865, 0.6535], ["Hf", 0.6412, 0.3944, 0.8878], ["O", 0.2176, 0.0672, 0.7484], ["O", 0.3526, 0.7056, 0.6572], ["O", 0.0195, 0.8074, 0.9411], ["Hf", 0.083, 0.1949, 0.7254], ["Hf", 0.8416, 0.2292, 0.8142], ["O", 0.5351, 0.518, 0.5254], ["O", 0.6626, 0.4854, 0.626], ["O", 0.7143, 0.1607, 0.7679], ["O", 0.5523, 0.7398, 0.5984], ["O", 0.5142, 0.0685, 0.7201], ["O", 0.9296, 0.0882, 0.5904], ["Hf", 0.9533, 0.6955, 0.6123], ["O", 0.5502, 0.8289, 0.8501], ["Hf", 0.0974, 0.9258, 0.76], ["Hf", 0.8834, 0.5723, 0.8383], ["O", 0.1713, 0.4241, 0.6425], ["O", 0.7809, 0.3757, 0.7769], ["O", 0.9949, 0.2181, 0.67], ["O", 0.6329, 0.9205, 0.6438], ["O", 0.6793, 0.7414, 0.5301], ["O", 0.2072, 0.5903, 0.6936], ["O", 0.8294, 0.7201, 0.814], ["Hf", 0.8985, 0.728, 0.7482], ["O", 0.0086, 0.0261, 0.5184], ["O", 0.4558, 0.523, 0.6051], ["O", 0.2171, 0.1601, 0.6032], ["Hf", 0.8647, 0.3756, 0.556], ["Hf", 0.8245, 0.8908, 0.8343], ["O", 0.2172, 0.5244, 0.937], ["Hf", 0.2977, 0.2779, 0.6357], ["Hf", 0.5034, 0.7858, 0.6604], ["Hf", 0.2323, 0.434, 0.7145], ["O", 0.5764, 0.66, 0.7828], ["O", 0.9806, 0.5996, 0.8867], ["Hf", 0.1055, 0.6639, 0.9205], ["O", 0.209, 0.6115, 0.5803], ["Hf", 0.6171, 0.8722, 0.9044], ["O", 0.7208, 0.255, 0.8649], ["O", 0.9902, 0.42, 0.5156], ["O", 0.0438, 0.0382, 0.9198], ["O", 0.3077, 0.4346, 0.7685], ["O", 0.8831, 0.4524, 0.6862], ["Hf", 0.6357, 0.1428, 0.5536], ["Hf", 0.6456, 0.6018, 0.5706], ["O", 0.5738, 0.2571, 0.6884], ["O", 0.9977, 0.7775, 0.5591], ["O", 0.3815, 0.133, 0.653], ["O", 0.781, 0.8188, 0.8969], ["O", 0.7094, 0.9786, 0.9534], ["O", 0.7691, 0.5046, 0.5473], ["Hf", 0.1824, 0.8029, 0.571], ["O", 0.9973, 0.046, 0.7311], ["Hf", 0.192, 0.76, 0.6894], ["Hf", 0.4412, 0.3938, 0.5559], ["O", 0.7772, 0.6671, 0.6132], ["O", 0.9699, 0.2249, 0.8625], ["Hf", 0.2964, 0.0725, 0.808], ["O", 0.1052, 0.749, 0.6341], ["Hf", 0.3681, 0.0648, 0.9237], ["O", 0.972, 0.2563, 0.7695], ["O", 0.7256, 0.4588, 0.935], ["O", 0.8491, 0.1222, 0.932], ["Hf", 0.818, 0.0156, 0.7475], ["Hf", 0.5809, 0.8815, 0.5629], ["Hf", 0.5498, 0.8286, 0.7873], ["O", 0.224, 0.7977, 0.5129], ["O", 0.5036, 0.9094, 0.511], ["O", 0.8862, 0.8948, 0.9909], ["O", 0.2451, 0.9718, 0.9494], ["O", 0.068, 0.3869, 0.7194], ["O", 0.1751, 0.2139, 0.5141], ["O", 0.6144, 0.4859, 0.7082], ["O", 0.1922, 0.7707, 0.8866], ["O", 0.1508, 0.9619, 0.8187], ["O", 0.2256, 0.9353, 0.6726], ["Hf", 0.0913, 0.1396, 0.5599], ["Hf", 0.0017, 0.2013, 0.9271], ["O", 0.9755, 0.5886, 0.7773], ["O", 0.809, 0.8617, 0.7173], ["Hf", 0.3669, 0.9599, 0.7208], ["O", 0.1092, 0.6543, 0.9864], ["O", 0.9905, 0.5218, 0.599], ["O", 0.2299, 0.2606, 0.6971], ["O", 0.0432, 0.3116, 0.5817], ["Hf", 0.923, 0.4389, 0.7521], ["O", 0.6838, 0.1634, 0.6163], ["O", 0.1321, 0.3114, 0.9078], ["O", 0.5189, 0.0433, 0.5852], ["O", 0.9689, 0.9007, 0.8679], ["O", 0.333, 0.8582, 0.5904], ["O", 0.2179, 0.2324, 0.8147], ["O", 0.5373, 0.7848, 0.9491], ["O", 0.8514, 0.3234, 0.618], ["O", 0.052, 0.7794, 0.7256], ["O", 0.7186, 0.5023, 0.8432], ["O", 0.648, 0.7086, 0.6797], ["Hf", 0.38, 0.3503, 0.8143], ["O", 0.7859, 0.5817, 0.7425], ["O", 0.4101, 0.9581, 0.7864], ["O", 0.5991, 0.2607, 0.9375], ["O", 0.8855, 0.8676, 0.618], ["O", 0.7789, 0.2493, 0.5274], ["O", 0.9693, 0.4229, 0.8235], ["O", 0.6972, 0.9116, 0.7839], ["Hf", 0.3022, 0.5591, 0.6303], ["Hf", 0.7664, 0.8266, 0.6593], ["Hf", 0.5387, 0.4059, 0.6577], ["O", 0.5296, 0.0293, 0.9126], ["O", 0.3712, 0.4311, 0.6739], ["O", 0.3395, 0.222, 0.9225], ["O", 0.6353, 0.105, 0.488], ["O", 0.4121, 0.4117, 0.965], ["O", 0.4783, 0.826, 0.7245], ["Hf", 0.1041, 0.3307, 0.8457], ["O", 0.293, 0.0271, 0.8704], ["Hf", 0.8904, 0.9353, 0.9277], ["O", 0.1402, 0.5666, 0.4978], ["O", 0.7852, 0.077, 0.688], ["O", 0.9229, 0.3307, 0.9708]]}, "definitions": "The barrier for holes is the channel's valence edge less the insulator's, and that for electrons is the insulator's conduction edge less the channel's. By our own rule, the glass's valence edge passes over one filled level for every 20 anions, which in oxides usually puts it 0.2 to 0.7 eV under the highest, and with nitrogen can put it further. Its conduction edge passes over up to as many empty levels that are spread over fewer than ten atoms.", "run_times": ["r²SCAN and HSE06 on the channel's crystal in our DFT code (8 atoms): 91 s on 16 vCPUs (AMD EPYC).", "melt, quench and vibrations of the glass with PET-MAD, 6 runs (99 atoms): 858 to 1,550 s each on 4 vCPUs (AMD EPYC, Intel Xeon).", "r²SCAN relaxation of the glass in our DFT code, 6 runs (99 atoms): 121 to 575 s each on 16 vCPUs (AMD EPYC, Intel Xeon).", "levels of the glass in our DFT code, once with HSE06 and twice with dielectric-dependent PBE0, 6 runs (99 atoms): 457 to 883 s each on 16 vCPUs (AMD EPYC, Intel Xeon).", "melt and quench of the insulator on the channel with PET-MAD, 10 runs (238 atoms): 566 to 1,304 s each on 16 vCPUs (AMD EPYC, Intel Xeon).", "r²SCAN relaxation of the stack in our DFT code, 10 runs (238 atoms): 305 to 1,353 s each on 16 vCPUs (AMD EPYC, Intel Xeon)."]}